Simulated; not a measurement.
{"formula": "Cr4InGeC2", "space_group": "P-6m2", "property": "relaxed structure and formation energy", "method": {"name": "r²SCAN", "program": "dft", "known_error": "On magnetic metals in our tests, it missed measured formation enthalpies by 0.08 eV per atom and volumes by 2% on average. Its competing phases and elements may have used any of our builds. Put on one zero, their energies agreed within 0.13 meV per atom in nine of ten, but about one magnetic run in fifty ended in another state."}, "notes": ["A learned potential took the relaxation's first steps, and DFT finished it. No distortion of lower symmetry was looked for, except any that an order of spins or orbitals brings, so the crystal may be unstable against one.", "The hull is built from a list of measured and predicted phases of these elements, in the same method. Most of those were relaxed by a learned potential and then loosely by DFT, which in a few left the potential's cell as it was.", "In our tests the cohesive energies of 22 transition metals missed by 0.4 eV per atom on average, and a compound carries its elements' errors in proportion.", "The states at the Fermi level are averaged over about 0.1 eV.", "A label such as Cr1 counts that element's sites, in the structure's order.", "Our list of phases has no other structure of this formula, so none was compared.", "r²SCAN puts the magnetic metals Cr, Fe and Co too low in energy beside many of their compounds, so one that has been made can seem unstable, most of all where that element is among its competing phases. In our tests, the formation energies of CoSb, Co₂P, Zr₂Co, HfCo₂, FeGe, FeSi and Cr₃Si lay about 0.1 to 0.2 eV per atom above measured ones, but those of Pt's alloys with Cr or Fe (CrPt₃, FePt, FePt₃ and Fe₃Pt) lay about as far below.", "r²SCAN can give a metal moments that are too large, or that the real one lacks, and can choose the wrong order."], "structure": {"cell": {"a": 3.053, "c": 12.648}, "sites": [["Cr", "2g", 0, 0, 0.3422], ["Cr", "2h", "1/3", "2/3", 0.1834], ["In", "1a", 0, 0, 0], ["Ge", "1d", "1/3", "2/3", 0.5], ["C", "2i", "2/3", "1/3", 0.2618]], "relaxed_in": "r²SCAN", "before_relaxation": {"source": "a calculated one from the Open Quantum Materials Database", "space_group": "P-6m2", "cell": {"a": 2.97, "c": 12.527}, "sites": [["Cr", "2g", 0, 0, 0.3446], ["Cr", "2h", "1/3", "2/3", 0.1839], ["In", "1a", 0, 0, 0], ["Ge", "1d", "1/3", "2/3", 0.5], ["C", "2i", "2/3", "1/3", 0.2616]]}}, "values": {"formation_energy_eV_per_atom": -0.024, "energy_above_hull_meV_per_atom": 2, "cohesive_energy_eV_per_atom": 4.46, "band_gap_eV": 0.0, "states_at_fermi_level_per_eV_per_atom": 0.46, "unenhanced_sommerfeld_coefficient_mJ_per_K2_per_mol_of_atoms": 1.09, "density_g_per_cm3": 6.82, "volume_Å3_per_atom": 12.76, "magnetic_order": "ferrimagnetic", "kind_of_order_is_decided_in_this_method": true, "net_moment_μB_per_formula_unit": 0.2, "dimensions_of_bonding": 3, "is_polar": false, "nearest_neighbours_Å": {"Cr–C": 2.02, "Cr–Ge": 2.66, "Cr–In": 2.91}, "neighbours": {"Cr1": "3 C at 2.03 Å, 3 Ge at 2.66 Å and 9 Cr (3 at 2.67 and 6 at 3.05 Å)", "Cr2": "3 C at 2.02 Å, 9 Cr (3 at 2.67 and 6 at 3.05 Å) and 3 In at 2.91 Å", "In": "6 Cr at 2.91 Å and 6 In at 3.05 Å [anticuboctahedron]", "Ge": "6 Cr at 2.66 Å and 6 Ge at 3.05 Å", "C": "6 Cr (3 at 2.02 and 3 at 2.03 Å) [CCr₆ octahedron, angles 82 to 98°]"}, "lowest_mixture_of_other_formulas": [{"formula": "Cr3GeC", "space_group": "Cmcm", "share_of_atoms": 0.625, "formation_energy_eV_per_atom": -0.04, "structure_is_from": "the Materials Project"}, {"formula": "Cr3C2", "space_group": "Pnma", "share_of_atoms": 0.208, "formation_energy_eV_per_atom": -0.004, "structure_is_from": "the Materials Project"}, {"formula": "In", "share_of_atoms": 0.125}, {"formula": "C", "share_of_atoms": 0.042}], "energy_above_that_mixture_meV_per_atom": 2}, "notes_on_the_results": {"notes": ["Through its 3 C, each Cr shares edges with 3 Cr, and corners with 9 Cr (Cr–C–Cr 97 to 179°). That count leaves out In and Ge.", "The formation energy is relative to antiferromagnetic bcc Cr, tetragonal In, diamond Ge and graphite."]}, "run_times": {"relaxation_and_ground_state": ["The learned potential PET-OMat, first guess at the structure, which DFT may not use (8 atoms): 10 s on 4 vCPUs (AMD EPYC).", "r²SCAN single point, 21 runs: from 7 s (8 atoms, 432 k-points, light settings) to 32 s (8 atoms, 1,024 k-points, spin-polarised) on 4 vCPUs (AMD EPYC), summing to 5.6 min.", "r²SCAN single point, 13 runs (spin-polarised): from 11 s (8 atoms, 1,024 k-points) to 19 s (16 atoms, 216 k-points, light settings) on 16 vCPUs (AMD EPYC), summing to 3.3 min.", "r²SCAN relaxation, 11 runs (spin-polarised): from 11 s (8 atoms, 507 k-points, 6 steps) to 60 s (16 atoms, 192 k-points, 10 steps) on 16 vCPUs (AMD EPYC), summing to 4.2 min.", "r²SCAN single point with band energies (8 atoms, 1,024 k-points, bands at 204 k-points, spin-polarised): 14 s on 16 vCPUs (AMD EPYC).", "Together these used 2.4 vCPU-hours."]}}